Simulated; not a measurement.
{"property": "core-level binding energies and their shifts (XPS)", "surface": "β-Si₃N₄(0001) with 6.0 NH₂ and 6.0 NH per nm²", "species": "Hf(MeCp)2Me(OMe) (methoxo(methyl)bis(methylcyclopentadienyl)hafnium), adsorbed whole. No atom of it is within bonding distance of the surface, and it has no ordinary hydrogen bond.", "structure_from": "r²SCAN+rVV10 in our DFT code relaxed it, after a search with a learned potential. It's the lowest structure found in which the adsorbate stays whole, and its reactions, which may lead lower, weren't searched for. In that functional it lies at -0.83 eV from the clean slab and the free adsorbate.", "series": ["Core levels after adsorption of compounds of Hf on β-Si₃N₄(0001) with 6.0 NH₂ and 6.0 NH per nm², changing the ligands", "Core levels after adsorption of Hf(MeCp)2Me(OMe) on the metals, nitrides and oxides that meet in selective deposition, changing the surface"], "slab": "The slab was cut from the bulk crystal, with five atomic planes. Its lowest layers are held at the bulk's places, and their cut bonds are capped with H. Its top was annealed with the learned potential PET-MAD-S 1.6, and r²SCAN+rVV10 then chose among several forms. Here its cell has 45 Si, 69 N, 65 H, Hf, 14 C and O in all, on 1.50 nm², which makes 0.67 of the added species per nm². The crystal's own narrow channels run straight through the slab, to its held back.", "definition": "A binding energy is the energy that takes one electron out of that atom's core shell, with the other electrons relaxed and the nuclei held, as in the main line of an X-ray photoelectron spectrum (XPS). It counts from the clean face's vacuum level, with the substrate's own lines held where they are on the clean face, as spectra are aligned in practice. A measured spectrum counts from the sample's Fermi level, and so lies several eV lower, so it's the distances between the lines here, the substrate's included, that compare with one. A shift is this line less the other, so that a positive one is a higher binding energy. Its initial-state part is the change in the depth of the shell's Kohn–Sham level without a hole, and its final-state part is the rest, which is negative where the hole is better screened. Satellites, multiplets and vibrations are left out.", "method": "Plane-wave PAW DFT in VASP 6.6.1, in r²SCAN, HSE06 and PBEsol, all on that one structure, with a cutoff of 450 eV, real-space projectors, Gaussian smearing of 0.05 eV, the Γ point, and the Coulomb kernel cut off across the vacuum. The PAW files are Si_GW, N_GW, H, Hf_sv_GW, C and O. Each energy is the difference of two self-consistent total energies, with and without the hole (ΔSCF). The hole is spherical and has no spin, and the rest of the core is frozen. The runs have no spin. The electron leaves the slab. Our own classical correction turns the thin slab, with a hole in every cell, into a thick solid with one hole. It treats the hole as a charge in a layered dielectric (after Komsa and Pasquarello, Phys. Rev. Lett. 110, 095505, 2013), whose permittivity is the slab's own answer to a field in r²SCAN. With a hole the bands' fillings are held, with few or no empty bands, so VASP's warnings of too few bands and of their order are expected. The energy is minimised until a step gains under 3 meV, or for at most 16 steps (twice, if those still gain over 30), in PBEsol from the ground state's orbitals, and then in each other functional from the last one's. That aims at the state which grows out of the ground state, though where the hole pulls an empty level down, electrons can drift into it. Charges are Bader's, from critic2, and count the hole's own. They're only a rough guide to a shift, since a hole makes its atom's basin swell, and the border between two atoms of one element moves easily. So a species' gain of Bader electrons overstates what the hole draws from the slab, most of all where its atom is bonded to the surface. A bond here is a distance within about 0.4 Å of the sum of two covalent radii.", "scale": "The calculation gives only differences, so each functional is made to match one measured line of each element, which no shift depends on: Hf 4f7/2 at 14.2 eV from the Fermi level in hafnium (as given by the X-Ray Data Booklet), with HSE06 made to match r²SCAN on HfCl4 gas instead; O 1s at 539.9 eV in H2O gas (as given by Ozaki et al., 2016); C 1s at 290.84 eV in CH4 gas (as given by Wang and Chong, 2025); N 1s at 405.52 eV in NH3 gas (as given by Jana and Herbert, 2023); Si 2p3/2 at 107.1 eV in SiH4 gas (our estimate from the 107.3 eV that Ozaki et al., 2016 give for Si 2p, which we take for the doublet's centre). ", "known_errors": "Our lab check was on OH, water and small molecules on oxides, half of them on TiO₂. r²SCAN missed 14 measured shifts between two lines of one element in one sample by 0.30 eV on average, or 11% of their mean size (HSE06 by 0.31 eV and PBEsol by 0.29 eV), and by 1.1 at most, and had the right sign in 14 of the 14 of 0.2 eV or more. It missed 4 distances between lines of unlike elements by 0.34 eV on average, or 0.16% (HSE06 by 0.26 eV and PBEsol by 0.53 eV), and by 0.5 at most. That met our own marks. It had no case like this one, with such a species on this sort of substrate, so these values' errors may be larger. A transition metal's own line in a compound is less sure: r²SCAN missed 6 measured shifts of Ti, Cr, Fe and Co between gases by 0.45 eV on average, or 18% (HSE06 by 0.30 eV). The scale of Hf is set in a metallic crystal, and carries over to other materials less well. On such scales r²SCAN's binding energies of gases were off from measurements by -0.1 to +0.1 eV for Sn, -1.2 to -0.3 eV for Ti, -1.1 to -0.3 eV for Cr, +0.3 to +0.4 eV for Fe and +0.2 to +0.9 eV for Co (at most 0.3%), and no other element was tested. A distance between such a line and another element's has that error too, and shifts between like compounds should be surer. On the molecules by which we chose the PAW files, r²SCAN's shifts differed on average from those of all-electron PySCF, whose whole core relaxes, by 0.04 eV for Hf (2%; 3 molecules; 0.25 eV in the final-state part alone), 0.03 eV for O (2%; 8 molecules; 0.05 eV in the final-state part alone), 0.05 eV for C (1%; 10 molecules; 0.03 eV in the final-state part alone), 0.04 eV for N (1%; 8 molecules; 0.02 eV in the final-state part alone) and 0.18 eV for Si (7%; 6 molecules; 0.11 eV in the final-state part alone). In tests on a few insulators and semiconductors, a line moved by 0.03 eV on average and 0.16 at most with the holes twice as far apart, at the same coverage (21 holes, in PBEsol); by 0.03 eV on average and 0.10 at most with a thicker slab (9 holes, in PBEsol); by 0.01 eV on average and 0.08 at most with a finer k-mesh (15 holes, in PBEsol); by 0.03 eV on average and 0.13 at most with a cutoff of 600 eV and exact projectors (9 holes, in r²SCAN). Between our thin slabs of one compound, the distance of the substrate's own lines from each other varies by up to about 0.4 eV (0.7 in SrTiO₃). No shift of a surface species from a free molecule was checked against measurements, and such a one also has the error of the face's vacuum level. The lines are for this coverage, and include the field of the species in the other cells. In three PBEsol tests outside metals, a quarter of the coverage moved a line by 0.14 to 0.37 eV, or 14 to 27% of the species' change to the vacuum level. A line also depends on its structure: bonds 0.02 Å shorter moved one molecule's Hf 4f by 0.22 eV.", "substrate": {"about": "Its own lines are of a hole on one atom near the clean slab's middle, which is only 4 Å under its outermost atoms, moved by their initial-state shifts to the mean of that element's atoms there.", "binding_energy_eV": {"Si 2p3/2": {"r²SCAN": 104.67, "HSE06": 104.68, "PBEsol": 104.55}, "N 1s": {"r²SCAN": 400.42, "HSE06": 400.44, "PBEsol": 400.55}}, "standard_deviation_of_those_atoms'_levels_in_r²SCAN_eV": {"Si": 0.05, "N": 0.1}, "electronic_permittivity_in_the_slab's_middle_in_r²SCAN": 4.1, "change_of_the_vacuum_level_from_the_clean_face's_in_r²SCAN_eV": 0.41}, "lines": [{"line": "Hf 4f7/2", "atom": "Hf1", "which_is": "Hf in Hf(MeCp)2Me(OMe) (which has no bond to the surface), bonded to O and 11 C", "atoms_like_it_with_itself": 1, "bond_lengths_ang": {"O": [1.93], "C": "2.25 to 2.56"}, "height_over_the_clean_face's_outermost_heavy_atom_ang": 4.0, "binding_energy_eV": {"r²SCAN": 19.88, "HSE06": 19.72, "PBEsol": 19.63}, "shifts": [{"from": "free Hf(MeCp)2Me(OMe)'s Hf bonded to O and 11 C", "eV": {"r²SCAN": -0.96, "HSE06": -0.97, "PBEsol": -0.99}, "initial-state_part_in_r²SCAN_eV": -0.26, "final-state_part_in_r²SCAN_eV": -0.7}], "in_r²SCAN": {"bader_charge_without_and_with_the_hole_e": [2.21, 2.13], "species'_gain_of_bader_electrons_with_the_hole": 0.06, "correction_for_the_hole's_images_already_included_eV": 2.67}}, {"line": "O 1s", "atom": "O2", "which_is": "O in Hf(MeCp)2Me(OMe) (which has no bond to the surface), bonded to C and Hf", "atoms_like_it_with_itself": 1, "bond_lengths_ang": {"C": [1.39], "Hf": [1.93]}, "height_over_the_clean_face's_outermost_heavy_atom_ang": 3.3, "binding_energy_eV": {"r²SCAN": 535.37, "HSE06": 535.26, "PBEsol": 535.51}, "shifts": [{"from": "free Hf(MeCp)2Me(OMe)'s O bonded to C and Hf", "eV": {"r²SCAN": -1.07, "HSE06": -1.09, "PBEsol": -1.11}, "initial-state_part_in_r²SCAN_eV": -0.26, "final-state_part_in_r²SCAN_eV": -0.81}], "in_r²SCAN": {"bader_charge_without_and_with_the_hole_e": [-1.22, -0.71], "species'_gain_of_bader_electrons_with_the_hole": 0.05, "correction_for_the_hole's_images_already_included_eV": 2.61}}, {"line": "C 1s", "atom": "C3", "which_is": "C in Hf(MeCp)2Me(OMe) (which has no bond to the surface), bonded to 3 H and O", "atoms_like_it_with_itself": 1, "bond_lengths_ang": {"H": [1.1, 1.1, 1.1], "O": [1.39]}, "height_over_the_clean_face's_outermost_heavy_atom_ang": 2.4, "binding_energy_eV": {"r²SCAN": 290.4, "HSE06": 290.38, "PBEsol": 290.33}, "shifts": [{"from": "free Hf(MeCp)2Me(OMe)'s C bonded to 3 H and O", "eV": {"r²SCAN": -1.33, "HSE06": -1.33, "PBEsol": -1.38}, "initial-state_part_in_r²SCAN_eV": -0.37, "final-state_part_in_r²SCAN_eV": -0.96}], "in_r²SCAN": {"bader_charge_without_and_with_the_hole_e": [0.58, -0.52], "species'_gain_of_bader_electrons_with_the_hole": 0.06, "correction_for_the_hole's_images_already_included_eV": 2.55}}, {"line": "C 1s", "atom": "C4", "which_is": "C in Hf(MeCp)2Me(OMe) (which has no bond to the surface), bonded to H, 2 C and Hf", "atoms_like_it_with_itself": 8, "bond_lengths_ang": {"H": [1.08], "C": [1.41, 1.42], "Hf": [2.5]}, "height_over_the_clean_face's_outermost_heavy_atom_ang": 4.0, "binding_energy_eV": {"r²SCAN": 288.84, "HSE06": 288.9, "PBEsol": 288.89}, "shifts": [{"from": "free Hf(MeCp)2Me(OMe)'s C bonded to H, 2 C and Hf (the one at 289.86 eV in r²SCAN, 1.41, 1.42 and 2.50 Å from its heavy neighbours)", "eV": {"r²SCAN": -1.02, "HSE06": -1.03, "PBEsol": -1.05}, "initial-state_part_in_r²SCAN_eV": -0.3, "final-state_part_in_r²SCAN_eV": -0.72}], "in_r²SCAN": {"bader_charge_without_and_with_the_hole_e": [-0.18, -1.29], "species'_gain_of_bader_electrons_with_the_hole": 0.05, "range_of_the_like_atoms'_initial-state_shifts_from_this_one_eV": [-0.13, 0.08], "correction_for_the_hole's_images_already_included_eV": 2.66}}, {"line": "C 1s", "atom": "C5", "which_is": "C in Hf(MeCp)2Me(OMe) (which has no bond to the surface), bonded to 3 C and Hf", "atoms_like_it_with_itself": 2, "bond_lengths_ang": {"C": [1.42, 1.42, 1.49], "Hf": [2.55]}, "height_over_the_clean_face's_outermost_heavy_atom_ang": 3.8, "binding_energy_eV": {"r²SCAN": 288.98, "HSE06": 289.05, "PBEsol": 289.08}, "shifts": [{"from": "free Hf(MeCp)2Me(OMe)'s C bonded to 3 C and Hf", "eV": {"r²SCAN": -1.02, "HSE06": -1.04, "PBEsol": -1.04}, "initial-state_part_in_r²SCAN_eV": -0.29, "final-state_part_in_r²SCAN_eV": -0.73}], "in_r²SCAN": {"bader_charge_without_and_with_the_hole_e": [-0.14, -1.26], "species'_gain_of_bader_electrons_with_the_hole": 0.05, "correction_for_the_hole's_images_already_included_eV": 2.66}}, {"line": "C 1s", "atom": "C6", "which_is": "C in Hf(MeCp)2Me(OMe) (which has no bond to the surface), bonded to 3 H and Hf", "atoms_like_it_with_itself": 1, "bond_lengths_ang": {"H": [1.09, 1.09, 1.09], "Hf": [2.25]}, "height_over_the_clean_face's_outermost_heavy_atom_ang": 6.2, "binding_energy_eV": {"r²SCAN": 287.26, "HSE06": 287.29, "PBEsol": 287.36}, "shifts": [{"from": "free Hf(MeCp)2Me(OMe)'s C bonded to 3 H and Hf", "eV": {"r²SCAN": -0.92, "HSE06": -0.93, "PBEsol": -0.95}, "initial-state_part_in_r²SCAN_eV": -0.28, "final-state_part_in_r²SCAN_eV": -0.64}], "in_r²SCAN": {"bader_charge_without_and_with_the_hole_e": [-0.43, -1.21], "species'_gain_of_bader_electrons_with_the_hole": 0.05, "correction_for_the_hole's_images_already_included_eV": 2.83}}, {"line": "C 1s", "atom": "C7", "which_is": "C in Hf(MeCp)2Me(OMe) (which has no bond to the surface), bonded to 3 H and C", "atoms_like_it_with_itself": 2, "bond_lengths_ang": {"H": [1.09, 1.09, 1.09], "C": [1.49]}, "height_over_the_clean_face's_outermost_heavy_atom_ang": 2.5, "binding_energy_eV": {"r²SCAN": 289.17, "HSE06": 289.17, "PBEsol": 289.13}, "shifts": [{"from": "free Hf(MeCp)2Me(OMe)'s C bonded to 3 H and C", "eV": {"r²SCAN": -1.32, "HSE06": -1.33, "PBEsol": -1.37}, "initial-state_part_in_r²SCAN_eV": -0.39, "final-state_part_in_r²SCAN_eV": -0.93}], "in_r²SCAN": {"bader_charge_without_and_with_the_hole_e": [0.04, -1.13], "species'_gain_of_bader_electrons_with_the_hole": 0.06, "range_of_the_like_atoms'_initial-state_shifts_from_this_one_eV": [0.0, 0.13], "correction_for_the_hole's_images_already_included_eV": 2.56}}], "agreement_of_the_functionals": {"shifts_whose_sign_they_agree_on": 7, "shifts_whose_sign_they_disagree_on": 0, "their_mean_span": "0.04 eV, or 3% of the shifts' mean size"}, "structure": {"about": "In Å, with z along the outward normal. The atoms with lines are numbered, and the rest of the species and the slab's nearest atoms follow.", "cell_ang": [[13.158, 0.0, 0.0], [-6.579, 11.395, 0.0], [0.0, 0.0, 26.0]], "atoms": ["Hf1 0.00 0.00 0.00", "O2 -1.76 -0.29 -0.74", "C3 -2.86 -0.12 -1.57", "C4 1.69 1.85 0.01", "C5 -0.51 2.49 -0.16", "C6 -0.61 0.06 2.17", "C7 -0.93 -3.08 -1.47", "C 1.26 -1.67 -1.37", "C 0.22 -2.43 -0.77", "C 0.45 -2.43 0.62", "C 1.66 -1.72 0.88", "C 2.17 -1.27 -0.35", "H 1.37 -1.49 -2.43", "H -1.83 -3.06 -0.85", "H -0.70 -4.12 -1.71", "H -1.15 -2.56 -2.40", "H -0.18 -2.89 1.37", "H 2.09 -1.55 1.86", "H 3.07 -0.70 -0.49", "C -0.07 2.06 -1.44", "C -1.88 2.99 0.18", "C 0.58 2.35 0.73", "C 1.29 1.66 -1.34", "H -0.67 2.02 -2.33", "H -2.01 4.03 -0.16", "H -2.05 2.97 1.25", "H -2.65 2.39 -0.30", "H 0.56 2.59 1.78", "H 2.67 1.64 0.42", "H 1.90 1.29 -2.14", "H -1.32 0.87 2.36", "H -1.12 -0.87 2.44", "H 0.22 0.19 2.87", "H -3.78 -0.10 -0.97", "H -2.94 -0.93 -2.30", "H -2.80 0.82 -2.14", "H -0.20 -0.39 -3.14", "H 1.35 -3.50 -3.15", "H 3.30 -0.88 -3.14", "H -2.01 -4.03 -3.89", "H -1.36 0.44 -4.00", "H 1.07 2.65 -3.93", "H -1.24 -2.25 -4.82", "H -3.43 3.08 -3.14", "H -2.02 3.61 -3.88", "H 2.20 1.10 -4.82", "H -5.32 0.35 -3.15", "H -3.23 0.25 -4.83", "N 1.45 -1.57 -5.23", "N -0.64 -0.27 -4.04", "N 3.61 -0.44 -4.00", "H 1.06 -4.96 -3.91", "N -2.99 -4.23 -4.01", "N -5.24 -0.18 -4.00", "H 1.28 4.10 -3.15", "N 1.37 -4.01 -4.02", "N 1.37 3.61 -4.03", "H -5.55 -1.14 -3.87", "H -3.41 -4.56 -3.15", "N -0.90 -2.94 -5.49"]}, "run_times": ["the ground state of a slab in VASP, in PBEsol and then r²SCAN and then HSE06, with its answer to a field (195 atoms): 2,199 s on 16 vCPUs (AMD EPYC).", "a core hole of a slab in VASP, in PBEsol and then r²SCAN and then HSE06, 7 runs (195 atoms): 1,192 to 2,988 s each on 16 vCPUs (AMD EPYC, Intel Xeon)."]}